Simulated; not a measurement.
{"formula": "KSn2Cl5", "space_group": "I4/mcm", "property": "refractive index and optical absorption", "method": {"name": "r²SCAN+rVV10 by independent particles, moved to HSE06's gap, without excitons, local fields, phonons or spin–orbit coupling", "program": "dft", "known_error": "In our tests on 54 crystals with direct gaps over 1.2 eV, it missed the refractive index measured below the gap by 3% on average, while Abbe numbers were about a quarter too high, and absorption near the edge was often only half the measured."}, "notes": ["The onsets share the error of HSE06's gap. In our tests on 31 oxides and halides of Zn, Cd, Ga, In, Ge, Sn or Sb, HSE06's gap was nearly always narrower than the measured one, by 0.55 eV on average.", "Coordinates of k are in the reciprocal axes of the conventional cell.", "The remaining notes are on the crystal's structure and ground state.", "The gap of a halide in r²SCAN+rVV10 is typically 25 to 35% too narrow, by our tests."], "caution": "Some of these results are doubtful; see the notes after them.", "values": {"refractive_index_at_long_wavelengths": 2.07, "electronic_permittivity": 4.29, "refractive_index_at_589_nm": 2.16, "refractive_index_at_589_nm_by_polarisation": {"across c": 2.19, "along c": 2.09}, "birefringence_at_long_wavelengths": 0.069, "birefringence_at_589_nm": 0.098, "abbe_number": 16, "onset_of_direct_absorption_at_1_per_μm_eV": 3.84, "onset_above_band_gap_eV": 0.1, "onset_of_direct_absorption_at_10_per_μm_eV": 3.94, "direct_absorption_at_589_nm_per_μm": 0, "efficiency_of_an_ideal_solar_cell_0.5_μm_thick_by_direct_absorption_percent": 0.2}, "structure": {"cell": {"a": 7.92, "c": 13.712}, "sites": [["K", "4a", 0, 0, 0.25], ["Sn", "8h", 0.1723, 0.6723, 0], ["Cl", "4c", 0, 0, 0], ["Cl", "16l", 0.168, 0.668, 0.3626]], "relaxed_in": "r²SCAN+rVV10", "starting_structure": "a calculated one from the Materials Project"}, "ground_state": {"method": "r²SCAN+rVV10", "program": "dft", "energy_above_hull_meV_per_atom": 0, "magnetic_order": "none"}, "notes_on_the_results": {"notes": ["Every transition is moved up by 0.54 eV, which makes the least direct gap 3.84 eV, as in HSE06. The band gap in HSE06 is 3.74 eV, and without phonons nothing is absorbed between the two.", "The transition across r²SCAN+rVV10's least direct gap, at the zone-boundary point k = (0, 0, 1), is allowed: its Kane energy 2|p|²/m is 3.15 eV, as a mean over polarisations (4.7 across c and 0.00 along c). That is summed over the 2 transitions within about 0.03 eV of the lowest.", "Some polarisation reaches 1 per μm at 3.84 eV, and at 4.36 eV all of them do, a spread of 0.52 eV. By axis, it is first reached at 3.84 eV across c and 4.36 eV along c.", "Up to 11 eV, the mean ε₂, smoothed, has peaks of 3.0 at 4.2 eV, 7.6 at 6.5 eV and 4.1 at 10.5 eV.", "Spin–orbit coupling, which is left out, narrows the least direct gap by 0.07 eV, and may move the onsets by as much."]}, "run_times": {"this_property": ["HSE06 single point with band energies (16 atoms, 16 k-points, bands at 3 k-points): 34 s on 16 vCPUs (AMD EPYC).", "r²SCAN+rVV10 single point with independent-particle optics, 2 runs (16 atoms, 36 k-points): 32 s (1 k-point for the optics, 34 empty bands) and 7.8 min (78 empty bands) on 4 vCPUs (AMD EPYC).", "Together these used 43 vCPU-minutes."]}}